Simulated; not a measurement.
{"formula": "LiBiPd2O4", "space_group": "P4/nmm", "property": "lattice thermal conductivity", "of": {"temperature_K": 300}, "method": {"name": "the phonons' Boltzmann equation with three-phonon, four-phonon and isotope scattering, and wave-like tunnelling between branches, on forces from r²SCAN", "program": "The DFT code, phono3py 4.13 and FourPhonon 1.3, with our own scripts for the force constants", "known_error": "In our test of r²SCAN near 300 K on 44 crystals that are bonded in three dimensions, it lay typically 13% above single crystals' measured values and 50% above polycrystals', and one in ten was off by a factor of 2."}, "notes": ["The conductivity is a mean over directions, for the perfect lattice as it is at 0 K, whether or not that survives to this temperature.", "The force constants were fitted to the forces in 68 randomly displaced supercells, with Born charges found by perturbation theory with r²SCAN.", "The strongest bonds set the cubic forces' share, which says little of a loosely held atom.", "The carriers' medians are weighted by the heat that each mode carries, and that of the free path needn't be the product of the other two. These medians follow whichever modes still carry the heat, so more scattering can raise them.", "The carriers' speed along a direction is only its part that way, and the figures that name no direction are of the mean.", "Branches are counted from the lowest at each wavevector.", "The phonons' mesh has 441 wavevectors, and a listed mode's share of the heat is that of all its equivalent wavevectors together. The modes nearest Γ also stand for the longer waves that the mesh misses, so their shares, and those of the lowest frequencies, depend on the mesh.", "Tunnelling between branches is in the conductivity, and is left out of the shares of the heat and of the medians.", "The grains' walls are taken to scatter every phonon. The values by axis within one grain include tunnelling.", "The crystal is taken as perfectly ordered, and any mixing of its elements on one kind of site, as in a solid solution, would usually lower the conductivity, and greatly if their masses differ widely.", "Wavevectors q are in the reciprocal axes of the conventional cell.", "The vibrations are calculated without spin–orbit coupling, which can shift them with such heavy atoms."], "caution": "The crystal's structure or ground state is in some doubt; see the notes after the results.", "values": {"conductivity_W_per_m_K": 13, "conductivity_by_axis_W_per_m_K": {"a": 16, "b": 16, "c": 7.2}, "isotopically_pure_conductivity_W_per_m_K": 14, "conductivity_in_100_nm_grains_W_per_m_K": 6.4, "conductivity_by_axis_within_one_100_nm_grain_W_per_m_K": {"a": 8.0, "b": 8.0, "c": 3.0}, "frequency_below_which_heat_is_carried_in_100_nm_grains_cm-1": {"50%": 69, "90%": 204}, "percent_of_heat_by_the_lowest_three_branches_in_100_nm_grains": 53, "lattice_thermal_diffusivity_mm2_per_s": 5.4, "isochoric_heat_capacity_MJ_per_m3_K": 2.46, "heat_carriers": {"median_free_path_nm": 110, "median_speed_km_per_s": 1.8, "median_lifetime_ps": 49, "percent_of_heat_capacity_that_carries_half_the_heat": 1.0}, "heat_carriers_along_the_best_direction": {"median_speed_km_per_s": 1.6, "median_lifetime_ps": 43, "percent_of_heat_capacity_that_carries_half_the_heat": 0.63}, "heat_carriers_along_the_worst_direction": {"median_speed_km_per_s": 1.3, "median_lifetime_ps": 74, "percent_of_heat_capacity_that_carries_half_the_heat": 0.28}, "frequency_below_which_heat_is_carried_cm-1": {"50%": 39, "90%": 140}, "percent_of_heat_by_frequency_cm-1": {"0 to 25": 26, "25 to 50": 35, "50 to 75": 14, "75 to 100": 7, "100 to 125": 4, "125 to 150": 6, "150 to 175": 2, "175 to 200": 1, "200 to 225": 2, "over 225": 4}, "percent_of_heat_by_branch": {"1": 25, "2": 30, "3": 20, "4": 7, "5": 1, "6": 1, "7 to 48": 17}, "modes_that_carry_the_most_heat": [{"branch": 2, "at": "q = (1/7, 0, 0)", "equivalent_wavevectors": 4, "frequency_cm-1": 18, "speed_km_per_s": 2.5, "lifetime_ps": 590, "percent_of_heat": 8.6}, {"branch": 3, "at": "q = (1/7, 0, 0)", "equivalent_wavevectors": 4, "frequency_cm-1": 28, "speed_km_per_s": 3.8, "lifetime_ps": 110, "percent_of_heat": 3.9}, {"branch": 1, "at": "q = (1/7, 0, 1/9)", "equivalent_wavevectors": 8, "frequency_cm-1": 18, "speed_km_per_s": 1.7, "lifetime_ps": 280, "percent_of_heat": 3.8}, {"branch": 2, "at": "q = (1/7, 0, 1/9)", "equivalent_wavevectors": 8, "frequency_cm-1": 25, "speed_km_per_s": 2.2, "lifetime_ps": 140, "percent_of_heat": 3.2}, {"branch": 2, "at": "q = (1/7, 1/7, 1/9)", "equivalent_wavevectors": 8, "frequency_cm-1": 24, "speed_km_per_s": 1.9, "lifetime_ps": 190, "percent_of_heat": 2.6}, {"branch": 3, "at": "q = (1/7, 1/7, 0)", "equivalent_wavevectors": 4, "frequency_cm-1": 43, "speed_km_per_s": 4.1, "lifetime_ps": 73, "percent_of_heat": 2.5}, {"branch": 2, "at": "q = (2/7, 0, 0)", "equivalent_wavevectors": 4, "frequency_cm-1": 35, "speed_km_per_s": 2.4, "lifetime_ps": 190, "percent_of_heat": 2.0}, {"branch": 1, "at": "q = (2/7, 1/7, 0)", "equivalent_wavevectors": 8, "frequency_cm-1": 30, "speed_km_per_s": 2.4, "lifetime_ps": 96, "percent_of_heat": 1.8}], "heat_capacity_weighted_anharmonic_linewidth_percent_of_frequency": 0.77, "cubic_forces_at_classical_thermal_displacements_percent_of_harmonic": 16, "four_phonon_percent_of_heat_carrying_phonons_scattering": 4, "tunnelling_percent_of_conductivity": 1}, "structure": {"origin_choice": 2, "cell": {"a": 6.906, "c": 4.364}, "sites": [["Li", "2a", 0.75, 0.25, 0], ["Bi", "2c", 0.25, 0.25, -0.0103], ["Pd", "4e", 0, 0, 0.5], ["O", "8i", 0.25, 0.5239, 0.2622]], "relaxed_in": "r²SCAN", "starting_structure": "a measured one from the Crystallography Open Database"}, "ground_state": {"method": "r²SCAN", "program": "dft", "energy_above_hull_meV_per_atom": 0, "magnetic_order": "none"}, "notes_on_the_results": {"notes": ["The conductivity would be 5% higher without four-phonon scattering, and 1% lower in the relaxation-time approximation.", "Our own correction for the longest sound waves, which phono3py's mesh samples poorly, gives 14% of the conductivity.", "By the fitted force constants, the lowest optical mode at Γ is 96 cm⁻¹, moving the atoms mostly perpendicular to c, with 94% of its kinetic energy on Bi; and the lowest mode of the waves that double the cell, at Z, is 50 cm⁻¹, moving the atoms mostly perpendicular to c, with 60% of its kinetic energy on Bi, 29% on Pd and 10% on O. A mode can be low because its atoms are heavy, so these shares needn't show which atom is held most loosely.", "A separate calculation of its harmonic spectrum, by frozen waves, found no imaginary mode at its own wavevectors.", "The remaining notes are on the crystal's structure and ground state.", "In our tests on compounds of Rh, Ir, Pd, Pt or Au with oxygen or a halogen, so narrow a gap in r²SCAN was typically 45 to 65% narrower than HSE06's, which may itself be too wide."]}, "run_times": {"this_property": ["Drawing of randomly displaced supercells: 2 s on 4 vCPUs (AMD EPYC).", "r²SCAN single point, 68 runs: from 7 s (64 atoms, 2×2×2 k-mesh) to 39 s (80 atoms, 18 k-points) on 16 vCPUs (AMD EPYC), summing to 19 min.", "r²SCAN single point, 4 runs (48 atoms, 2×2×2 k-mesh): 21 to 23 s each on 4 vCPUs (AMD EPYC), summing to 87 s.", "r²SCAN DFPT permittivity and Born charges with their ground state (16 atoms, 175 k-points, further k-points of its own for the field's response): 34 s on 16 vCPUs (AMD EPYC).", "phono3py and FourPhonon, phonon Boltzmann transport with three-phonon scattering and randomly sampled four-phonon processes, after a fit of force constants to given forces (16 atoms, 441 three-phonon q-points): 2.3 min on 16 vCPUs (AMD EPYC).", "Together these used 5.9 vCPU-hours."]}}